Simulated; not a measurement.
{"formula": "Y8Ga3Te4Se", "space_group": "R-3m", "property": "optical response and colour of a metal", "method": {"name": "r²SCAN+rVV10", "program": "dft", "known_error": "In our tests on 21 metals, its reflectance near 633 nm missed the measured one by 4 percentage points in the median, but by 19 to 28 in copper, TiN and AuAl₂, and in an earlier test by 38 in VN."}, "notes": ["The spectrum is that of independent particles, without local fields or spin–orbit coupling. The free electrons' damping isn't calculated, but taken as 0.1 eV. The transitions between bands are smeared by 0.1 eV, and their lifetimes, which would smooth peaks and dips, are left out.", "A reflectance is a flat surface's at normal incidence, and the colour is that of its mirror reflection in daylight. They and ε are means over polarisations. The film is free-standing and has that mean ε, and the sunlight is AM1.5G. The sphere is far smaller than the wavelength, and a value for a range is a mean over photon energy.", "The lowest plasmon is taken as the first energy at which ε₁ rises through zero with an ε₂ under 2, or under 5 if that zero is sharp. The strongest peak of energy loss can lie far higher. Over 8 eV ε₁ often grazes zero, so the plasmon can be many eV wide, and another zero could have counted. Its energy hasn't been tested against measurement."], "values": {"unscreened_plasma_energy_of_free_electrons_eV": 1.99, "least_unscreened_plasma_energy_over_polarisations_eV": 1.8, "polarisation_of_plasmon_and_onset": "across c", "lowest_plasmon_eV": 15.21, "interband_onset_eV": null, "reflectance_percent": {"450 nm": 33, "550 nm": 31, "633 nm": 35, "650 nm": 35}, "permittivity_at_633_nm": {"ε1": 3.1, "ε2": 8.6}, "interband_ε2": {"0.5 eV": 45, "0.75 eV": 26, "1 eV": 20, "1.25 eV": 14, "1.5 eV": 11, "2 eV": 8.4, "3 eV": 8.7, "5 eV": 8.9}, "colour_CIELAB": {"L*": 63, "a*": 4, "b*": -1, "C*": 4}, "sunlight_absorbed_by_an_opaque_piece_percent": 58, "daylight_through_a_10_nm_film_percent": 47, "width_of_hyperbolic_range_eV": 0.0, "absorption_of_a_small_sphere_in_water_um2_per_um3": {"400 to 700 nm": 17, "700 to 1350 nm": 10}, "mean_interband_ε2_from_800_to_2500_nm": 21}, "structure": {"cell": {"a": 8.365, "c": 21.557}, "sites": [["Y", "6c", 0, 0, 0.2436], ["Y", "18h", 0.1639, 0.8361, 0.0917], ["Ga", "9d", 0.5, 0, 0.5], ["Te", "3a", 0, 0, 0], ["Te", "9e", 0.5, 0, 0], ["Se", "3b", 0, 0, 0.5]], "relaxed_in": "r²SCAN+rVV10", "starting_structure": "a calculated one from the Alexandria database"}, "ground_state": {"method": "r²SCAN+rVV10", "program": "dft", "energy_above_hull_meV_per_atom": 37, "magnetic_order": "none"}, "notes_on_the_results": {"notes": ["The free electrons' plasma energy is 1.99 eV (2.1 across c and 1.8 along c). The plasmon is given for light polarised across c, where the crystal conducts best. That polarisation's ε₁ first rises through zero at 0.24 eV, but with an ε₂ of 96 that is too damped to count as a plasmon. The lowest zero that is sharp, or has little loss, is the plasmon at 15.21 eV.", "Up to 8 eV, the mean ε₂ of the transitions between bands has a local peak of 9.0 at 4.9 eV. For light polarised across c, the ε₂ of the transitions between bands is already over 1 at 0.3 eV, the lowest energy that is looked at, so no onset is given. A clear window, in which it stays under 1 just above the plasmon, is looked for only where the plasmon lies under 5 eV.", "At 633 nm, depending on the polarisation, it reflects 33% across c and 38% along c, a contrast of 4 points by the unrounded values.", "The absorption of a small sphere of it in water has no strong, clear peak between 0.5 and 5 eV, but rises to 46 μm² per μm³ by 5 eV. The sphere's plasmon needs ε₁ near −3.5 and a small ε₂.", "From 0.39 eV to 1.61 eV, ε₁ is negative for one polarisation and positive for another, and that is the widest of several such stretches. But to count as hyperbolic it has to be larger in size than ε₂ in both, and no such range is 0.05 eV wide. Within that stretch it comes nearest at 0.68 eV, where ε is −13 + 36i across c and 9.4 + 22i along c."]}, "run_times": {"this_property": ["r²SCAN+rVV10 single point with independent-particle optics (16 atoms, 162 k-points, 81-point k-mesh for the optics, 263 bands, k·p interpolation between the k-points): 42 s on 16 vCPUs (AMD EPYC)."]}}